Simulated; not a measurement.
{"material": "amorphous Al₄₉Si₃₃B₁₈ oxynitride with 39% N", "family": "silicate glasses and oxynitrides", "design": {"base": "Al", "second": "Si", "second_percent": 33, "third": "B", "third_percent": 18, "fourth": null, "fourth_percent": 0, "nitrogen": 39}, "nominal_atomic_percent": {"Al": 20.47, "B": 7.52, "N": 22.7, "O": 35.51, "Si": 13.79}, "method": "One cell of this glass, which learned potentials quenched from the melt and DFT then relaxed. One cell's values scatter about the glass's. Springs kept the hot anions from pairing. So fast a quench leaves more disorder than a real glass has, and the composition may really crystallise or unmix. VASP then calculated the cells in r²SCAN+rVV10 at one k-point, without spin. A cell counts as relaxed if no force is over 0.15 eV/Å. A learned potential proposes how the ions follow a strain or a field, and directions in which it slides are pinned. That can leave one cell's modulus a fifth too high. The moduli are Voigt's averages, an upper bound. Neighbours are counted within 1.32 times the cation's usual distance to its three nearest anions, and their means are over the cations. The mean bond length averages each kind of bond's median. The formation energy is from the elements' crystals and molecules, whose runs had their own cutoff and k-meshes, with no correction. The electrons' responses are plain r²SCAN's. The spectrum is of independent electrons on a finer mesh, with the empty bands raised by HSE06's shift. Tauc's line is fitted where α is 30,000 to 200,000 per cm, and no gap is given where it ends well below the cells' lowest transitions. The index is at 633 nm, from ε∞ in a finite field, with that spectrum's dispersion.", "check_against_measurements": {"summary": "Against measurements on dense films and bulk glasses of oxides and oxynitrides, this method's mean error, and its root-mean-square error in a change, were: density 1% low and 5% (45 cases); Young's modulus 18% low and 21% (29 cases); index 1% high and 3% (34 cases); dielectric constant κ 3% low and 37% (76 cases); Tauc gap 13% low and 23% (31 cases, and 1 with no value). Over amorphous materials of all sorts, they were 1% high and 2% for 50 bond lengths, and 1% high and 13% for 53 coordination numbers. No formation energy or thermal conductivity was compared.", "properties": {"density": {"bar": "met", "least_change_taken_as_resolved": "12%"}, "Young's modulus": {"bar": "missed, with an error in a change of 21% (23% among films), against a bar of 11% and 64% for predicting no change", "least_change_taken_as_resolved": "26%"}, "refractive index": {"bar": "missed, with an error in a change of 4.1% among films, against a bar of 3.5% and 19% for predicting no change", "least_change_taken_as_resolved": "7%"}, "dielectric constant κ": {"bar": "missed, with an error in a change of 37% (45% among films), against a bar of 15% and 90% for predicting no change", "least_change_taken_as_resolved": "57%"}, "Tauc gap": {"bar": "missed, with an error in a change of 23%, against a bar of 9% and 39% for predicting no change", "least_change_taken_as_resolved": "26%"}, "mean bond length": {"bar": "missed, with an error in a change of 2.7% among films, against a bar of 2% and 22% for predicting no change", "least_change_taken_as_resolved": "4%"}, "mean coordination number": {"bar": "missed, with an error in a change of 13% (15% among films), against a bar of 10% and 69% for predicting no change", "least_change_taken_as_resolved": "17%"}}}, "caution": "Some of these results are doubtful; see the notes after them.", "atoms_in_the_cell": {"Al": 21, "B": 8, "N": 23, "O": 37, "Si": 14}, "density_g_per_cm3": 2.845, "youngs_modulus_gpa": 146.88, "mean_coordination": 3.953, "mean_bond_length_angstrom": 1.726, "formation_energy_ev_per_atom": -2.253, "static_dielectric_constant": 7.522, "refractive_index": 1.771, "tauc_gap_ev": 5.285, "bulk_modulus_gpa": 106.109, "shear_modulus_gpa": 57.859, "electronic_dielectric_constant": 3.074, "hse06_gap_between_levels_at_gamma_ev": 4.691, "failures": [], "structure_from_the_learned_potential": {"cubic_cell_side_angstrom": 10.482, "positions_angstrom": {"Al": [[6.966, 8.679, 5.079], [3.007, 9.389, 10.38], [7.968, 8.386, 1.208], [6.637, 6.03, 6.77], [0.333, 3.125, 4.68], [7.07, 3.577, 4.083], [10.421, 9.189, 0.108], [4.185, 4.83, 2.383], [9.032, 3.83, 9.771], [5.551, 0.834, 4.388], [5.602, 6.023, 4.293], [8.286, 0.917, 0.287], [8.419, 0.78, 5.047], [1.179, 8.639, 5.198], [3.733, 9.642, 7.416], [6.835, 5.736, 10.373], [7.225, 9.262, 8.111], [0.454, 5.334, 7.087], [5.841, 7.601, 2.295], [0.373, 6.036, 0.859], [3.604, 1.975, 2.838]], "B": [[8.784, 4.852, 5.454], [5.33, 0.786, 7.501], [9.131, 7.524, 6.464], [3.306, 7.648, 3.44], [10.25, 2.61, 8.141], [1.28, 4.248, 9.543], [3.228, 4.783, 7.389], [1.514, 4.492, 2.723]], "N": [[1.469, 10.031, 6.404], [1.854, 2.413, 5.518], [6.365, 9.156, 1.625], [4.343, 6.656, 2.973], [4.891, 3.05, 9.551], [5.493, 9.94, 7.92], [9.338, 2.386, 0.556], [3.999, 3.624, 6.993], [2.281, 5.519, 6.6], [0.3, 3.96, 8.537], [0.608, 9.394, 3.588], [6.592, 1.328, 0.828], [10.079, 4.588, 5.574], [9.819, 6.814, 7.56], [7.443, 4.989, 5.345], [9.9, 7.889, 5.315], [9.996, 1.544, 5.024], [2.685, 7.591, 4.728], [7.584, 7.786, 6.65], [6.204, 1.939, 7.506], [0.538, 1.451, 7.758], [8.815, 2.702, 8.224], [4.401, 3.045, 1.5]], "O": [[10.077, 7.402, 10.463], [6.626, 7.393, 3.936], [8.413, 3.521, 3.027], [3.066, 8.75, 2.619], [3.991, 0.985, 6.864], [8.079, 0.255, 6.72], [3.451, 7.952, 7.243], [2.733, 4.002, 3.093], [5.678, 9.809, 5.137], [9.133, 7.856, 2.474], [4.93, 0.689, 2.774], [7.022, 1.827, 4.535], [1.322, 5.738, 2.281], [4.292, 2.12, 4.589], [8.373, 5.591, 9.446], [3.809, 5.232, 0.569], [7.868, 0.317, 9.096], [1.332, 5.522, 9.987], [4.95, 6.276, 5.924], [9.005, 9.863, 0.833], [2.249, 0.911, 2.679], [5.621, 4.44, 3.495], [9.624, 4.805, 0.957], [6.344, 4.73, 7.896], [2.124, 3.282, 10.1], [0.446, 3.543, 2.871], [6.909, 4.041, 0.403], [5.529, 6.614, 9.631], [8.275, 9.666, 4.229], [1.462, 9.591, 0.891], [3.161, 7.688, 10.168], [7.973, 8.149, 9.367], [3.578, 5.317, 8.618], [0.065, 9.488, 8.918], [4.214, 10.429, 0.455], [2.576, 10.084, 8.785], [7.072, 6.726, 1.303]], "Si": [[9.482, 3.431, 1.853], [5.869, 2.778, 0.49], [5.422, 3.407, 7.974], [3.284, 6.83, 6.113], [1.815, 9.855, 2.549], [7.809, 1.418, 7.87], [9.58, 8.654, 3.787], [3.436, 2.367, 5.992], [3.961, 6.381, 9.792], [1.086, 10.358, 8.068], [9.122, 7.016, 9.074], [5.546, 0.078, 1.348], [3.642, 3.608, 0.035], [0.809, 1.152, 6.043]]}}, "structure_relaxed_by_dft": {"cubic_cell_side_angstrom": 10.46, "positions_angstrom": {"Al": [[6.954, 8.658, 5.067], [3.006, 9.39, 10.348], [7.941, 8.339, 1.142], [6.613, 6.039, 6.785], [0.315, 3.13, 4.684], [7.055, 3.548, 4.077], [10.408, 9.181, 0.115], [4.202, 4.832, 2.378], [8.902, 3.81, 9.82], [5.525, 0.825, 4.375], [5.653, 5.983, 4.3], [8.288, 0.904, 0.306], [8.397, 0.766, 5.032], [1.166, 8.613, 5.167], [3.722, 9.623, 7.401], [6.804, 5.724, 10.283], [7.208, 9.239, 8.114], [0.454, 5.33, 7.072], [5.836, 7.573, 2.296], [0.345, 6.038, 0.903], [3.597, 2.005, 2.83]], "B": [[8.748, 4.865, 5.429], [5.327, 0.772, 7.498], [9.119, 7.525, 6.454], [3.311, 7.623, 3.435], [10.235, 2.627, 8.147], [1.266, 4.255, 9.54], [3.208, 4.761, 7.371], [1.529, 4.497, 2.737]], "N": [[1.44, 10.002, 6.378], [1.838, 2.409, 5.506], [6.353, 9.123, 1.607], [4.35, 6.632, 2.991], [4.873, 3.043, 9.524], [5.479, 9.913, 7.923], [9.345, 2.362, 0.584], [3.991, 3.612, 6.969], [2.279, 5.505, 6.577], [0.336, 3.968, 8.494], [0.598, 9.348, 3.54], [6.594, 1.325, 0.838], [10.041, 4.594, 5.562], [9.822, 6.829, 7.546], [7.399, 4.998, 5.33], [9.865, 7.866, 5.283], [9.966, 1.545, 5.005], [2.681, 7.584, 4.716], [7.565, 7.781, 6.659], [6.199, 1.93, 7.493], [0.525, 1.447, 7.748], [8.798, 2.705, 8.246], [4.421, 3.058, 1.489]], "O": [[10.058, 7.4, 10.458], [6.638, 7.376, 3.923], [8.423, 3.505, 3.057], [3.073, 8.732, 2.604], [3.976, 0.969, 6.838], [8.08, 0.25, 6.71], [3.434, 7.934, 7.235], [2.751, 3.992, 3.081], [5.649, 9.771, 5.114], [9.089, 7.799, 2.439], [4.919, 0.701, 2.758], [7.0, 1.809, 4.529], [1.311, 5.748, 2.319], [4.28, 2.12, 4.576], [8.374, 5.594, 9.418], [3.829, 5.247, 0.568], [7.858, 0.307, 9.092], [1.301, 5.524, 10.013], [4.947, 6.266, 5.915], [8.991, 9.834, 0.851], [2.256, 0.919, 2.676], [5.635, 4.419, 3.465], [9.582, 4.794, 0.988], [6.336, 4.72, 7.892], [2.1, 3.29, 10.144], [0.463, 3.539, 2.88], [6.972, 3.989, 0.263], [5.506, 6.615, 9.53], [8.254, 9.643, 4.2], [1.473, 9.593, 0.877], [3.146, 7.688, 10.141], [7.953, 8.129, 9.393], [3.524, 5.266, 8.628], [0.055, 9.455, 8.899], [4.213, 10.434, 0.435], [2.562, 10.071, 8.758], [7.015, 6.676, 1.265]], "Si": [[9.489, 3.407, 1.875], [5.865, 2.76, 0.464], [5.41, 3.393, 7.95], [3.282, 6.817, 6.091], [1.824, 9.839, 2.533], [7.806, 1.413, 7.866], [9.548, 8.614, 3.746], [3.42, 2.356, 5.978], [3.937, 6.379, 9.749], [1.07, 10.333, 8.043], [9.128, 7.013, 9.064], [5.539, 0.072, 1.344], [3.634, 3.615, 0.034], [0.794, 1.149, 6.028]]}}, "notes_on_the_results": {"known_limit": "Over the 6 cells of amorphous Al₄₉Si₃₃B₁₈ oxynitride with 39% N, 7 of the 46 B atoms have only two neighbours. The learned potential's fast quench often leaves such atoms, so boron's coordination here, and the properties that depend on it, needn't be a real glass's."}, "run_times": ["melt and quench on the learned potential PET-MAD-S 1.6 (with VASP's single points, to correct its pressure), 6 runs (98 to 103 atoms): 6,692 to 10,998 s each on 4 vCPUs (AMD EPYC).", "r²SCAN+rVV10 relaxation in VASP, 6 runs (98 to 103 atoms): 268 to 531 s each on 16 vCPUs (AMD EPYC).", "r²SCAN response to a field in VASP, 4 runs (98 to 103 atoms): 541 to 1,052 s each on 16 vCPUs (AMD EPYC, Intel Xeon).", "r²SCAN+rVV10 force constants in VASP, 4 runs (98 to 103 atoms): 542 to 632 s each on 16 vCPUs (AMD EPYC).", "r²SCAN+rVV10 elastic constants in VASP, 6 runs (98 to 103 atoms): 479 to 754 s each on 16 vCPUs (AMD EPYC, Intel Xeon).", "HSE06 levels in VASP, 4 runs (98 to 103 atoms): 77 to 130 s each on 16 vCPUs (AMD EPYC, Intel Xeon).", "r²SCAN optical spectrum in VASP, 4 runs (98 to 103 atoms): 243 to 653 s each on 16 vCPUs (AMD EPYC)."]}